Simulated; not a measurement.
{"formula": "Zr3SiO8", "space_group": "I-42m", "property": "Raman spectrum", "method": {"name": "harmonic modes at Γ, from force constants, Born charges and Raman tensors by perturbation theory in r²SCAN, with Placzek's formula for a powder's areas at 532 nm and 300 K, off resonance", "program": "The DFT code, with our own scripts for the modes, their symmetries and their areas", "known_error": "In our tests on 40 insulators, half of 110 measured Raman lines were met within 1.4%, and nine in ten within 7%; the line of largest area was the one that is measured strongest in 8 of 10 crystals (whose spectra we took from memory), and no efficiency was set against a measured one."}, "notes": ["Strongest means of largest area. Widths aren't calculated, and a narrow line may stand taller.", "Only a few kinds of bond are examined in naming a mode's motion, so it may also stretch others.", "The remaining notes are on the crystal's structure and ground state.", "The gap in r²SCAN is typically 20 to 30% too narrow, by our tests."], "caution": "Some of these results are doubtful; see the notes after them.", "structure": {"cell": {"a": 4.966, "c": 10.455}, "sites": [["Zr", "2a", 0, 0, 0], ["Zr", "4d", 0, 0.5, 0.25], ["Si", "2b", 0, 0, 0.5], ["O", "8i", 0.1893, 0.1893, 0.1613], ["O", "8i", 0.201, 0.201, 0.4161]], "relaxed_in": "r²SCAN", "starting_structure": "a calculated one from the Open Quantum Materials Database"}, "values": {"lines_allowed_by_symmetry": 22, "strongest_line_cm-1": 577, "strongest_line_percent_of_area": 20, "strongest_line_efficiency_1e-9_per_cm_per_sr": 90, "total_efficiency_1e-9_per_cm_per_sr": 450, "lines": [{"frequency_cm-1": 131, "symmetry": "B1", "area_percent_of_strongest": "<1", "kinetic_energy_and_motion": "Zr 89%"}, {"frequency_cm-1": 137, "symmetry": "E", "area_percent_of_strongest": 7, "kinetic_energy_and_motion": "Zr 60%, O 37%"}, {"frequency_cm-1": 242, "symmetry": "E", "area_percent_of_strongest": "<1", "kinetic_energy_and_motion": "Zr 58%, O 42%"}, {"frequency_cm-1": 244, "symmetry": "B2", "area_percent_of_strongest": "<1", "kinetic_energy_and_motion": "O 47%, Zr 36%, Si 17%"}, {"frequency_cm-1": 269, "symmetry": "E", "area_percent_of_strongest": 1, "kinetic_energy_and_motion": "Zr 67%, O 28%"}, {"frequency_cm-1": 302, "symmetry": "E", "area_percent_of_strongest": 8, "kinetic_energy_and_motion": "O 59%, Zr 23%, Si 18%"}, {"frequency_cm-1": 306, "symmetry": "B2", "area_percent_of_strongest": 15, "kinetic_energy_and_motion": "Zr 77%, O 20%"}, {"frequency_cm-1": 337, "symmetry": "B2", "area_percent_of_strongest": 7, "kinetic_energy_and_motion": "O 67%, Si 20%"}, {"frequency_cm-1": 353, "symmetry": "A1", "area_percent_of_strongest": 97, "kinetic_energy_and_motion": "O 100%"}, {"frequency_cm-1": 365, "symmetry": "E", "area_percent_of_strongest": 10, "kinetic_energy_and_motion": "O 89%; turns SiO₄ groups"}, {"frequency_cm-1": 396, "symmetry": "A1", "area_percent_of_strongest": 23, "kinetic_energy_and_motion": "O 100%"}, {"frequency_cm-1": 396, "symmetry": "B1", "area_percent_of_strongest": 10, "kinetic_energy_and_motion": "O 90%; bends SiO₄ groups"}, {"frequency_cm-1": 500, "symmetry": "E", "area_percent_of_strongest": 64, "kinetic_energy_and_motion": "O 90%; stretches Zr–O"}, {"frequency_cm-1": 512, "symmetry": "E", "area_percent_of_strongest": 3, "kinetic_energy_and_motion": "O 77%"}, {"frequency_cm-1": 548, "symmetry": "B2", "area_percent_of_strongest": 50, "kinetic_energy_and_motion": "O 80%, Si 17%; stretches Zr–O"}, {"frequency_cm-1": 575, "symmetry": "B2", "area_percent_of_strongest": 27, "kinetic_energy_and_motion": "O 92%; stretches Zr–O"}, {"frequency_cm-1": 577, "symmetry": "E", "area_percent_of_strongest": 100, "kinetic_energy_and_motion": "O 85%; stretches Zr–O"}, {"frequency_cm-1": 590, "symmetry": "B1", "area_percent_of_strongest": 52, "kinetic_energy_and_motion": "O 99%; stretches Zr–O"}, {"frequency_cm-1": 675, "symmetry": "A1", "area_percent_of_strongest": 18, "kinetic_energy_and_motion": "O 100%; stretches Zr–O"}, {"frequency_cm-1": 810, "symmetry": "A1", "area_percent_of_strongest": 4, "kinetic_energy_and_motion": "O 100%; stretches Si–O symmetrically"}, {"frequency_cm-1": 816, "symmetry": "B2", "area_percent_of_strongest": 3, "kinetic_energy_and_motion": "O 65%, Si 34%; stretches Si–O antisymmetrically"}, {"frequency_cm-1": 847, "symmetry": "E", "area_percent_of_strongest": 2, "kinetic_energy_and_motion": "O 64%, Si 36%; stretches Si–O antisymmetrically"}], "optical_modes_by_where_symmetry_allows_them": {"Raman": "4A1 + 3B1", "Raman and infrared": "6B2 + 9E", "neither Raman nor infrared": "2A2"}, "mean_electronic_permittivity": 4.62}, "ground_state": {"method": "r²SCAN", "program": "dft", "energy_above_hull_meV_per_atom": 47, "magnetic_order": "none"}, "notes_on_the_results": {"notes": ["The line at 353 cm⁻¹ is 97% as strong as the strongest, so a small error could make them change places.", "A spectrum might not resolve the strongest and the line at 575.1 cm⁻¹. As one line, they would have an efficiency of 114 × 10⁻⁹ per cm and steradian, but only vibrations that symmetry makes equal count as one line here.", "Polar modes are given at their transverse frequencies, with only the Raman area that is scattered within about 15 cm⁻¹ of those. Their longitudinal and oblique waves scatter at other frequencies, up to 926 cm⁻¹, and are left out of the lines, the total and the shares.", "A separate calculation of its harmonic spectrum, by frozen waves, found no imaginary mode at its own wavevectors."]}, "run_times": {"this_property": ["r²SCAN DFPT Γ-point phonons, permittivity and Born charges with their ground state (12 atoms, 75 k-points, further k-points of its own for the field's response): 13 s on 16 vCPUs (AMD EPYC).", "r²SCAN DFPT Raman tensors and χ⁽²⁾ with their ground state (12 atoms, 4×4×4 k-mesh, further k-points of its own for the field's response): 15 s on 16 vCPUs (AMD EPYC).", "Together these used 7.5 vCPU-minutes."]}}